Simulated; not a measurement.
{"formula": "LaCo2Ru", "space_group": "R-3m", "property": "magnetic moments under pressure", "method": {"name": "r²SCAN, from cells of slightly less and more volume with the shape and atoms relaxed, at 0 K", "program": "dft", "known_error": "In our tests of r²SCAN on three strongly magnetic metals, the net moment's fall with pressure was within 12% of the measured one in two of them, but three times too small in YFe₂, and in 29 crystals whose d ln m/d ln V was 1 or more, another meta-GGA found no magnetic order in half, and typically differed by a factor of two in the rest."}, "notes": ["The remaining notes are on the crystal's structure and ground state.", "r²SCAN puts the magnetic metals Cr, Fe and Co too low in energy beside many of their compounds, so one that has been made can seem unstable, most of all where that element is among its competing phases.", "r²SCAN can give a metal moments that are too large, or that the real one lacks, and can choose the wrong order."], "structure": {"cell": {"a": 4.18, "c": 15.049}, "sites": [["La", "3a", 0, 0, 0], ["Co", "6c", 0, 0, 0.1873], ["Ru", "3b", 0, 0, 0.5]], "relaxed_in": "r²SCAN", "starting_structure": "a calculated one from the Alexandria database"}, "values": {"log_moment_slope_with_log_volume": 1.16, "hydrostatic_bulk_modulus_GPa": 103}, "ground_state": {"method": "r²SCAN", "program": "dft", "energy_above_hull_meV_per_atom": 103, "magnetic_order": "antiferromagnetic"}, "notes_on_the_results": {"notes": ["With 2% less and more volume (steps of 0.02 in ln V), and the shape and atoms relaxed, in the same magnetic order, the pressure changes by +2.16 and −1.97 GPa, which is a bulk modulus of 103 GPa. Each 1% of volume changes a by 0.26% and c by 0.49%.", "The integral of the spin density's size, which is 1.12 μB per atom, changes by −2.13% when squeezed and by +2.51% when stretched, so d ln m/d ln V is 1.16."]}, "run_times": {"this_property": ["r²SCAN relaxation in a fixed cell, 5 runs (8 atoms, 722 k-points, spin-polarised, 3 steps): 20 to 38 s each on 16 vCPUs (Intel Xeon), summing to 2.5 min."]}}